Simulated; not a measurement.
{"formula": "Y4AsSe3", "space_group": "Cmmm", "property": "relaxed structure and formation energy", "method": {"name": "r²SCAN", "program": "dft", "known_error": "On compounds other than oxides and halides in our tests, it missed measured formation enthalpies by 0.06 eV per atom and volumes by 1.6% on average. Its competing phases and elements may have used any of our builds. Put on one zero, their energies agreed within 0.13 meV per atom in nine of ten, but about one magnetic run in fifty ended in another state."}, "notes": ["A learned potential took the relaxation's first steps, and DFT finished it. No distortion of lower symmetry was looked for, except any that an order of spins or orbitals brings, so the crystal may be unstable against one.", "The hull is built from a list of measured and predicted phases of these elements, in the same method. Most of those were relaxed by a learned potential and then loosely by DFT, which in a few left the potential's cell as it was.", "In our tests the cohesive energies of 22 transition metals missed by 0.4 eV per atom on average, and a compound carries its elements' errors in proportion.", "The states at the Fermi level are averaged over about 0.1 eV.", "A label such as Y1 counts that element's sites, in the structure's order.", "The formation energy is relative to hcp Y (ferromagnetic in r²SCAN, unlike the real metal; the moments lower that metal by about 40 meV per Y atom), black As (not its usual form) and trigonal Se."], "caution": "Some of these results are doubtful; see the notes after them.", "structure": {"cell": {"a": 8.196, "b": 11.566, "c": 4.08}, "sites": [["Y", "4g", 0.262, 0, 0], ["Y", "4j", 0, 0.2569, 0.5], ["As", "2c", 0.5, 0, 0.5], ["Se", "2d", 0, 0, 0.5], ["Se", "4e", 0.25, 0.25, 0]], "relaxed_in": "r²SCAN", "before_relaxation": {"source": "a calculated one from the Alexandria database", "space_group": "Cmmm", "cell": {"a": 8.225, "b": 11.59, "c": 4.09}, "sites": [["Y", "4g", 0.2605, 0, 0], ["Y", "4j", 0, 0.2562, 0.5], ["As", "2c", 0.5, 0, 0.5], ["Se", "2d", 0, 0, 0.5], ["Se", "4e", 0.25, 0.25, 0]]}}, "values": {"formation_energy_eV_per_atom": -2.005, "energy_above_hull_meV_per_atom": 0, "cohesive_energy_eV_per_atom": 5.37, "band_gap_eV": 0.0, "states_at_fermi_level_per_eV_per_atom": 0.42, "unenhanced_sommerfeld_coefficient_mJ_per_K2_per_mol_of_atoms": 0.99, "density_g_per_cm3": 5.73, "volume_Å3_per_atom": 24.18, "magnetic_order": "none", "dimensions_of_bonding": 3, "is_polar": false, "nearest_neighbours_Å": {"Y–As": 2.81, "Y–Se": 2.89}, "neighbours": {"Y1": "2 As at 2.82 Å and 4 Se (2 at 2.89 and 2 at 2.96 Å) [YAs₂Se₄ octahedron]", "Y2": "1 As at 2.81 Å and 5 Se (4 at 2.89 and 1 at 2.97 Å) [YAsSe₅ octahedron]", "As": "6 Y (2 at 2.81 and 4 at 2.82 Å)", "Se1": "6 Y (4 at 2.96 and 2 at 2.97 Å)", "Se2": "6 Y at 2.89 Å"}, "shortest_distances_of_other_pairs_Å": {"Y–Y": 3.9}, "lowest_mixture_of_other_formulas": [{"formula": "Y3AsSe2", "space_group": "Immm", "share_of_atoms": 0.5, "formation_energy_eV_per_atom": -2.0, "structure_is_from": "Alexandria"}, {"formula": "Y6AsSe5", "space_group": "C2/m", "share_of_atoms": 0.5, "formation_energy_eV_per_atom": -2.009, "structure_is_from": "Alexandria"}], "energy_above_that_mixture_meV_per_atom": 0}, "notes_on_the_results": {"notes": ["Through its 2 As and 4 Se, Y1 shares edges with 12 Y, and corners with 6 Y (Y–As/Se–Y 180°). Through its 1 As and 5 Se, Y2 shares edges with 12 Y, and corners with 6 Y (Y–As/Se–Y 180°).", "Learned potentials relaxed some other structures of this formula and put them higher, and DFT didn't calculate them, so one may still be lower. The nearest is in space group I4/mmm, and is estimated to lie about 5 meV per atom higher.", "The relaxed crystal is itself among the listed phases, one from Alexandria.", "No lower state came from starting with parallel or opposed spins."]}, "run_times": {"relaxation_and_ground_state": ["The learned potential PET-MAD, first guess at the structure, which DFT may not use (8 atoms): 10 s on 4 vCPUs (AMD EPYC).", "r²SCAN single point, 9 runs (8 atoms): from 7 s (180 k-points, light settings) to 21 s (180 k-points, spin-polarised, light settings) on 4 vCPUs (AMD EPYC), summing to 99 s.", "r²SCAN single point, 3 runs (16 atoms, 108 k-points, spin-polarised, light settings): 9 to 10 s each on 16 vCPUs (AMD EPYC), summing to 29 s.", "r²SCAN relaxation, 2 runs (8 atoms): 10 s (224 k-points, 5 steps) and 12 s (432 k-points, 4 steps) on 16 vCPUs (AMD EPYC).", "r²SCAN single point with band energies (8 atoms, 240 k-points, bands at 185 k-points): 12 s on 16 vCPUs (AMD EPYC).", "Together these used 24 vCPU-minutes."]}}